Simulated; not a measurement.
{"formula": "LaRh3Cu2", "space_group": "P6/mmm", "property": "Bader charges", "method": {"name": "r²SCAN, with Bader's analysis of the density", "program": "our DFT code", "known_error": "In our tests on over 100 crystals, our DFT code's and VASP's mean charges of an element differed by 0.01 e in the median, and by about 0.3 e at most, in perchlorates, where our DFT code's match a calculation with all the electrons."}, "notes": ["A Bader charge is not an oxidation state: in a salt it's usually smaller, and in an alloy it also counts how the atoms share the space.", "Our own script averages the atoms' charges, and gives any maximum of the density on a bond between two like atoms of a non-metal or metalloid to those atoms.", "Electrons between the atoms, as in an electride, count as an atom's unless the density has a maximum there."], "caution": "The crystal's structure or ground state is in some doubt; see the notes after the results.", "values": {"mean_charges_e": {"La": 1.63, "Rh": -0.51, "Cu": -0.05}, "mean_basin_volumes_Å3": {"La": 20.2, "Rh": 18.0, "Cu": 12.4}}, "structure": {"cell": {"a": 5.323, "c": 4.038}, "sites": [["La", "1a", 0, 0, 0], ["Rh", "3g", 0.5, 0, 0.5], ["Cu", "2c", "1/3", "2/3", 0]], "relaxed_in": "r²SCAN", "starting_structure": "a calculated one from the Alexandria database"}, "ground_state": {"method": "r²SCAN", "program": "our DFT code", "energy_above_hull_meV_per_atom": 17, "magnetic_order": "antiferromagnetic", "kind_of_order_is_decided_in_this_method": false}, "notes_on_the_results": {"notes": ["The remaining notes are on the crystal's structure and ground state.", "The magnetic order is undecided, since the lowest states are too close to rank with confidence. Only some starts reach its moments, and DFT often gives such a metal moments that the real one lacks, so this one's may not be real."]}, "run_times": {"this_property": ["Our DFT code, r²SCAN single point with Bader charges (12 atoms, 600 k-points, spin-polarised): 31 s on 16 vCPUs (AMD EPYC)."]}}